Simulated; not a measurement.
{"formula": "LiLuNiSn", "space_group": "F-43m", "property": "band gap", "method": {"name": "HSE06, without phonons or spin–orbit coupling, but for the values that name the coupling", "program": "dft", "known_error": "In our tests on eight compounds of Cr, Fe, Co or Ni without moments, HSE06's gap was always wider than the measured one, by 0.5 to 2.3 eV, about as much as it lay above plain r²SCAN's."}, "notes": ["HSE06's band edges were sought on its k-mesh, at points where the ground state's bands lie at or near their edges, and where its own levels pointed to a narrower gap. So a place that symmetry doesn't fix is usually taken from those bands, and is only rough.", "The change that spin–orbit coupling makes to the gap is from HSE06 made self-consistent with it.", "Coordinates of k are in the reciprocal axes of the conventional cell."], "values": {"band_gap_eV": 0.55, "gap_type": "indirect", "valence_top_at": "near k = (0.25, 0.25, 0)", "conduction_bottom_at": "near k = (0.67, 0, 0)", "least_direct_gap_eV": 1.09, "least_direct_gap_at": "near k = (0.25, 0.25, 0)", "band_gap_with_spin_orbit_eV": 0.53, "least_direct_gap_with_spin_orbit_eV": 1.06}, "structure": {"cell": {"a": 6.42}, "sites": [["Li", "4a", 0, 0, 0], ["Lu", "4c", 0.25, 0.25, 0.25], ["Ni", "4b", 0.5, 0.5, 0.5], ["Sn", "4d", 0.75, 0.75, 0.75]], "relaxed_in": "r²SCAN", "starting_structure": "a calculated one from the Open Quantum Materials Database"}, "ground_state": {"method": "r²SCAN", "program": "dft", "energy_above_hull_meV_per_atom": 0, "band_gap_eV": 0.49, "band_gap_with_spin_orbit_eV": 0.47, "magnetic_order": "none"}, "run_times": {"this_property": ["HSE06 single point with band energies, 2 runs (4 atoms): 4 s (4×4×4 k-mesh, bands at 2 k-points) and 6 s (6×6×6 k-mesh, bands at 1 k-point) on 16 vCPUs (AMD EPYC).", "HSE06+SOC single point with band energies (4 atoms, 4×4×4 k-mesh, bands at 2 k-points): 19 s on 16 vCPUs (AMD EPYC).", "Together these used 7.7 vCPU-minutes."]}}